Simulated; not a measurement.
{"formula": "Tl3Al13S21", "space_group": "Cm", "property": "orbital make-up of the electronic states", "method": {"name": "r²SCAN, with Löwdin's projections of the states", "program": "our DFT code", "known_error": "In our tests on 61 crystals, our DFT code and VASP agreed within 0.05 eV on a centre and 1 point on a share nine times in ten, but another choice of orbitals often changes a share by 10 to 60% of itself, and typically moves a centre by 0.1 eV, or by 0.3 for an early metal's d and 0.7 for a metal's p."}, "notes": ["Our DFT code projects the states on free atoms' orbitals, made orthogonal by Löwdin's method, and our own script averages over energy, so counts and shares are approximate.", "A shell's centre is the mean energy of the middle 80% of its filled states, over all its element's atoms, and its marks are the means around their 10% and 90% points. Its count includes its share of the bonds, so a formally empty shell has one too.", "Energies are from the valence-band top, and states are counted down to −17 eV. A shell may have gaps between its marks, so its centre is a mean and needn't be a level. Weight in a distant band can pull a mark far out, and the centre too.", "The shares of the highest filled and the lowest empty state are means over any states that are degenerate with them. Those within 0.3 eV can differ, since a flatter band nearby can outweigh that state.", "The rest of the states lies in shells that aren't named, such as most elements' outer s, or in no orbital, as between the atoms.", "These states are calculated without spin–orbit coupling, which would split Tl 6p.", "The remaining notes are on the crystal's structure and ground state.", "The gap in r²SCAN is typically 20 to 30% too narrow, by our tests.", "With spin–orbit coupling a gap in r²SCAN is usually too narrow, so it needn't be nearer the real one than the gap without."], "caution": "The crystal's structure or ground state is in some doubt; see the notes after the results.", "values": {"filled_shells": {"Tl 6s": {"electrons_per_atom": 1.9, "centre_eV": -3.65, "lower_mark_eV": -4.9, "upper_mark_eV": -0.9}, "Tl 6p": {"electrons_per_atom": 0.7, "centre_eV": null, "lower_mark_eV": null, "upper_mark_eV": -0.6}, "Al 3p": {"electrons_per_atom": 1.6, "centre_eV": null, "lower_mark_eV": null, "upper_mark_eV": -1.8}, "S 3p": {"electrons_per_atom": 4.8, "centre_eV": -2.35, "lower_mark_eV": -5.1, "upper_mark_eV": -0.5}}, "shares_within_0.3_eV_of_the_valence_band_top_percent": {"S 3p": 92, "Tl 6s": 2, "Al 3p": 2, "Tl 6p": 1, "the rest": 2}, "shares_within_0.3_eV_of_the_conduction_band_bottom_percent": {"Al 3p": 32, "Tl 6p": 26, "S 3p": 10, "the rest": 31}, "shares_of_the_highest_filled_state_percent": {"S 3p": 93, "Tl 6s": 2, "Al 3p": 2, "Tl 6p": 1, "the rest": 2}, "shares_of_the_lowest_empty_state_percent": {"Al 3p": 34, "Tl 6p": 27, "S 3p": 7, "the rest": 32}}, "structure": {"cell": {"a": 25.377, "b": 15.017, "c": 9.315, "beta": 103.71}, "sites": [["Tl", "2a", 0, 0, 0], ["Tl", "2a", 0.0698, 0, 0.5511], ["Tl", "2a", 0.2912, 0, 0.6268], ["Tl", "2a", 0.3605, 0, 0.2058], ["Tl", "2a", 0.6331, 0, 0.3172], ["Tl", "2a", 0.7637, 0, 0.9847], ["Al", "2a", 0.5887, 0, 0.8818], ["Al", "2a", 0.8964, 0, 0.553], ["Al", "4b", 0.0203, 0.3715, 0.5419], ["Al", "4b", 0.0319, 0.2497, 0.2268], ["Al", "4b", 0.0936, 0.2665, 0.8953], ["Al", "4b", 0.1517, 0.2537, 0.5598], ["Al", "4b", 0.1634, 0.1211, 0.2255], ["Al", "4b", 0.2124, 0.1242, 0.8816], ["Al", "4b", 0.2674, 0.3757, 0.5326], ["Al", "4b", 0.2803, 0.2497, 0.225], ["Al", "4b", 0.3423, 0.2537, 0.8914], ["Al", "4b", 0.3975, 0.2663, 0.5574], ["Al", "4b", 0.4084, 0.3732, 0.2162], ["Al", "4b", 0.4609, 0.1269, 0.8806], ["S", "2a", 0.1215, 0, 0.2773], ["S", "2a", 0.2594, 0, 0.9499], ["S", "2a", 0.5085, 0, 0.9588], ["S", "2a", 0.5653, 0, 0.629], ["S", "2a", 0.8163, 0, 0.6292], ["S", "2a", 0.8742, 0, 0.299], ["S", "4b", 0.0056, 0.3786, 0.3011], ["S", "4b", 0.0138, 0.253, 0.9684], ["S", "4b", 0.0715, 0.2529, 0.6419], ["S", "4b", 0.1246, 0.2443, 0.3051], ["S", "4b", 0.1352, 0.1339, 0.9692], ["S", "4b", 0.139, 0.3862, 0.9788], ["S", "4b", 0.188, 0.1229, 0.6369], ["S", "4b", 0.1938, 0.3813, 0.6215], ["S", "4b", 0.2496, 0.3769, 0.2881], ["S", "4b", 0.2529, 0.1219, 0.3008], ["S", "4b", 0.2628, 0.2478, 0.9685], ["S", "4b", 0.319, 0.2539, 0.6348], ["S", "4b", 0.3743, 0.2485, 0.306], ["S", "4b", 0.3785, 0.3825, 0.9732], ["S", "4b", 0.3837, 0.1231, 0.9467], ["S", "4b", 0.4423, 0.133, 0.627], ["S", "4b", 0.4473, 0.3827, 0.6376], ["S", "4b", 0.4986, 0.3782, 0.2837]], "relaxed_in": "r²SCAN", "starting_structure": "a measured one from the Crystallography Open Database"}, "ground_state": {"method": "r²SCAN", "program": "our DFT code", "energy_above_hull_meV_per_atom": 0, "magnetic_order": "none"}, "notes_on_the_results": {"notes": ["Part of Tl 6p lies far down, among the s bands, which pull its lower mark down to −12.2 eV, and can pull its centre too, which comes out at −3.07 eV, so neither is given as a value.", "Part of Al 3p lies far down, among the s bands, which pull its lower mark down to −12.9 eV, and can pull its centre too, which comes out at −6.19 eV, so neither is given as a value.", "The remaining notes are on the crystal's structure and ground state.", "The ground state's band edges weren't searched for again with spin–orbit coupling, so its gap with that may be too wide."]}, "run_times": {"this_property": ["Our DFT code, r²SCAN single point with density of states (74 atoms, 3×3×3 k-mesh, 150-point k-mesh for the density of states): 16 min on 16 vCPUs (AMD EPYC)."]}}